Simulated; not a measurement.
{"formula": "MoRh6Zn", "space_group": "P4/mmm", "property": "relaxed structure and formation energy", "method": {"name": "r²SCAN", "program": "dft", "known_error": "On alloys and other crystals with few anions or none in our tests, it missed measured formation enthalpies by 0.05 eV per atom and volumes by 1.5% on average. Its competing phases and elements may have used any of our builds. Put on one zero, their energies agreed within 0.13 meV per atom in nine of ten, but about one magnetic run in fifty ended in another state."}, "notes": ["A learned potential took the relaxation's first steps, and DFT finished it. No distortion of lower symmetry was looked for, except any that an order of spins or orbitals brings, so the crystal may be unstable against one.", "The hull is built from a list of measured and predicted phases of these elements, in the same method. Most of those were relaxed by a learned potential and then loosely by DFT, which in a few left the potential's cell as it was.", "In our tests the cohesive energies of 22 transition metals missed by 0.4 eV per atom on average, and a compound carries its elements' errors in proportion.", "The states at the Fermi level are averaged over about 0.1 eV.", "A label such as Rh1 counts that element's sites, in the structure's order.", "The formation energy is relative to bcc Mo, fcc Rh and hcp Zn.", "Our list of phases has no other structure of this formula, so none was compared."], "structure": {"cell": {"a": 3.82, "c": 7.598}, "sites": [["Mo", "1a", 0, 0, 0], ["Rh", "1c", 0.5, 0.5, 0], ["Rh", "1d", 0.5, 0.5, 0.5], ["Rh", "4i", 0, 0.5, 0.2461], ["Zn", "1b", 0, 0, 0.5]], "relaxed_in": "r²SCAN", "before_relaxation": {"source": "a calculated one from the Alexandria database", "space_group": "P4/mmm", "cell": {"a": 3.855, "c": 7.695}, "sites": [["Mo", "1a", 0, 0, 0], ["Rh", "1c", 0.5, 0.5, 0], ["Rh", "1d", 0.5, 0.5, 0.5], ["Rh", "4i", 0, 0.5, 0.2457], ["Zn", "1b", 0, 0, 0.5]]}}, "values": {"formation_energy_eV_per_atom": -0.231, "energy_above_hull_meV_per_atom": 18, "cohesive_energy_eV_per_atom": 5.2, "band_gap_eV": 0.0, "states_at_fermi_level_per_eV_per_atom": 0.86, "unenhanced_sommerfeld_coefficient_mJ_per_K2_per_mol_of_atoms": 2.02, "density_g_per_cm3": 11.66, "volume_Å3_per_atom": 13.86, "magnetic_order": "none", "dimensions_of_bonding": 3, "is_polar": false, "nearest_neighbours_Å": {"Mo–Rh": 2.67, "Rh–Rh": 2.67, "Rh–Zn": 2.7}, "neighbours": {"Mo": "12 Rh (8 at 2.67 and 4 at 2.70 Å) [cuboctahedron]", "Rh1": "8 Rh at 2.67 Å and 4 Mo at 2.70 Å [cuboctahedron]", "Rh2": "4 Zn at 2.70 Å and 8 Rh at 2.71 Å [cuboctahedron]", "Rh3": "2 Mo at 2.67 Å, 8 Rh (2 at 2.67, 4 at 2.70 and 2 at 2.71 Å) and 2 Zn at 2.71 Å [cuboctahedron]", "Zn": "12 Rh (4 at 2.70 and 8 at 2.71 Å) [cuboctahedron]"}, "shortest_distances_of_other_pairs_Å": {"Mo–Zn": 3.8, "Mo–Mo": 3.82, "Zn–Zn": 3.82}, "lowest_mixture_of_other_formulas": [{"formula": "MoRh8", "space_group": "I4/mmm", "share_of_atoms": 0.45, "formation_energy_eV_per_atom": -0.137, "structure_is_from": "OQMD"}, {"formula": "MoRh3", "space_group": "P6_3/mmc", "share_of_atoms": 0.3, "formation_energy_eV_per_atom": -0.262, "structure_is_from": "the Materials Project"}, {"formula": "RhZn", "space_group": "Pm-3m", "share_of_atoms": 0.25, "formation_energy_eV_per_atom": -0.436, "structure_is_from": "the Materials Project"}], "energy_above_that_mixture_meV_per_atom": 18}, "notes_on_the_results": {"notes": ["No lower state came from starting with parallel or opposed spins."]}, "run_times": {"relaxation_and_ground_state": ["The learned potential PET-MAD, first guess at the structure, which DFT may not use (8 atoms): 10 s on 4 vCPUs (Intel Xeon).", "r²SCAN single point, 18 runs: from 7 s (8 atoms, 294 k-points, spin-polarised, light settings) to 33 s (16 atoms, 196 k-points, spin-polarised, light settings) on 4 vCPUs (AMD EPYC), summing to 3.9 min.", "r²SCAN single point (16 atoms, 192 k-points, spin-polarised, light settings): 15 s on 16 vCPUs (AMD EPYC).", "r²SCAN relaxation (8 atoms, 384 k-points, 5 steps): 18 s on 4 vCPUs (AMD EPYC).", "r²SCAN single point with band energies (8 atoms, 384 k-points, bands at 175 k-points): 16 s on 4 vCPUs (AMD EPYC).", "Together these used 23 vCPU-minutes."]}}